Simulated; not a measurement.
{"formula": "Sr4MnTiO8", "space_group": "Cmmm", "property": "pair of antisites", "of": {"defect": "Mn and Ti on each other's sites", "charge": 0}, "method": {"name": "r²SCAN+U (U = 1.7 eV on Mn and 1.4 eV on Ti) supercell, relaxed in a fixed cell", "program": "dft", "known_error": "It wasn't checked against measurement; in our tests larger cells changed it by up to 0.52 eV, and may change it by more where the two atoms aren't neighbours or leave their sites."}, "notes": ["Two nearby atoms of unlike elements, from among Mn, Sr and Ti, were exchanged in an antiferromagnetic supercell of 84 atoms that repeats every 10.3 Å, and all atoms were relaxed in the fixed cell.", "Only the neutral defect was calculated, though in a crystal with a gap a charged one may cost less.", "An element's sites are numbered in the order in which the structure lists them.", "The remaining notes are on the crystal's structure and ground state.", "In our tests on oxides, the gap in r²SCAN with a U missed measured ones by 0.5 eV on average, and was about as often too wide as too narrow.", "r²SCAN+U can choose the wrong magnetic order, or give one to a crystal that really has none."], "caution": "Some of these results are doubtful; see the notes after them.", "structure": {"cell": {"a": 5.424, "b": 12.557, "c": 5.423}, "sites": [["Sr", "4i", 0, 0.3544, 0], ["Sr", "4j", 0, 0.1445, 0.5], ["Mn", "2a", 0, 0, 0], ["Ti", "2c", 0.5, 0, 0.5], ["O", "4i", 0, 0.1553, 0], ["O", "4j", 0, 0.342, 0.5], ["O", "8o", 0.2466, 0, 0.2461]], "relaxed_in": "r²SCAN+U (U = 1.7 eV on Mn and 1.4 eV on Ti)", "starting_structure": "a calculated one, made by putting other elements into a structure from the Materials Project or the Crystallography Open Database and relaxing it with the learned potential PET-OMat"}, "values": {"energy_to_exchange_two_nearby_atoms_eV": 0.25}, "ground_state": {"method": "r²SCAN+U", "program": "dft", "energy_above_hull_meV_per_atom": 0, "magnetic_order": "antiferromagnetic"}, "notes_on_the_results": {"notes": ["The cheapest pair is Mn–Ti (3.83 Å), whose exchange takes 0.25 eV.", "The mean distance to the atoms that were nearest to each site goes from 1.91 to 1.95 Å with Ti on Mn's site (6 O) and from 1.96 to 1.92 Å with Mn on Ti's site (6 O).", "The exchanged atoms' moments: Mn +2.5 μB, against +2.6 on its own site. Each is counted in a sphere whose size follows the atom's shortest bond, so part of a change can come from that. The crystal's gap in r²SCAN+U is 2.13 eV, and the swap leaves no level deep in it, and no free electrons or holes. Its empty levels lie down to about 0.1 eV under the conduction band.", "With a U, electrons can settle in several states. Those beside the swap weren't fully searched, and no start moved an electron between atoms, so a lower state may have been missed.", "A learned potential (PET-OMat) gave DFT its first guess, and found no other low minimum by pushing the atoms around this pair, leaving aside any in which it goes back. Further pairs were relaxed only with that potential, which puts Sr2–Ti (3.26 Å), Sr1–Ti (3.27 Å), Mn–Sr2 (3.26 Å) and Mn–Sr1 (3.27 Å) higher, though it can misrank them."]}, "run_times": {"this_property": ["The learned potential PET-OMat, relaxations of a supercell with an antisite pair (84 atoms, 5 defect positions): 55 s on 16 vCPUs (Intel Xeon).", "r²SCAN+U relaxation in a fixed cell, 2 runs (84 atoms, 6 k-points, spin-polarised, 5 steps): 51 to 57 s each on 16 vCPUs (AMD EPYC).", "r²SCAN+U single point, 5 runs (spin-polarised): from 15 s (28 atoms, 54 k-points) to 1.7 min (84 atoms, 18 k-points) on 16 vCPUs (AMD EPYC), summing to 4.1 min.", "r²SCAN+U single point (28 atoms, 18 k-points, spin-polarised): 28 s on 4 vCPUs (AMD EPYC).", "Together these used 1.8 vCPU-hours.", "Its runs, timed or not, include those on the perfect crystal."]}}